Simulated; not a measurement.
{"formula": "Sc2Hf3TaN6", "space_group": "C2/m", "property": "orbital make-up of the electronic states", "method": {"name": "r²SCAN, with Löwdin's projections of the states", "program": "our DFT code", "known_error": "In our tests on 61 crystals, our DFT code and VASP agreed within 0.05 eV on a centre and 1 point on a share nine times in ten, but another choice of orbitals often changes a share by 10 to 60% of itself, and typically moves a centre by 0.1 eV, or by 0.3 for an early metal's d and 0.7 for a metal's p."}, "notes": ["Our DFT code projects the states on free atoms' orbitals, made orthogonal by Löwdin's method, and our own script averages over energy, so counts and shares are approximate.", "A shell's centre is the mean energy of the middle 80% of its filled states, over all its element's atoms, and its marks are the means around their 10% and 90% points. Its count includes its share of the bonds, so a formally empty shell has one too.", "What a shell has below the lowest energy that is counted, as in the 2s bands of N, O and F, is left out, so its count can be short.", "Energies are from the Fermi level, and states are counted down to −12 eV. A shell may have gaps between its marks, so its centre is a mean and needn't be a level. Weight in a distant band can pull a mark far out, and the centre too.", "Densities of states are of both spins, and are converged to about 5%, except beside narrow peaks and in dips. Those at the Fermi level are averaged over about 0.1 eV, so beside a steep edge they take in its tail.", "The rest of the states lies in shells that aren't named, such as most elements' outer s, or in no orbital, as between the atoms. Most metals' empty p shells aren't projected on, so their neighbours' counts and shares take in part of that weight.", "The d shell of Sc is wide enough to take in part of the neighbours' states, so its weight in the filled states and at the Fermi level can be too high.", "These states are calculated without spin–orbit coupling, which would split Hf 5d and Ta 5d."], "values": {"filled_shells": {"Sc 3d": {"electrons_per_atom": 1.6, "centre_eV": -4.4, "lower_mark_eV": -7.0, "upper_mark_eV": -0.7}, "Hf 5d": {"electrons_per_atom": 2.3, "centre_eV": -4.92, "lower_mark_eV": -7.4, "upper_mark_eV": -0.8}, "Ta 5d": {"electrons_per_atom": 3.3, "centre_eV": -4.02, "lower_mark_eV": -7.1, "upper_mark_eV": -0.3}, "N 2p": {"electrons_per_atom": 4.2, "centre_eV": -5.54, "lower_mark_eV": -7.3, "upper_mark_eV": -3.8}}, "states_at_the_fermi_level_per_eV_per_atom": 0.25, "mean_states_per_eV_per_atom_in_ranges_from_the_fermi_level": {"−1.5 to 0 eV": 0.21, "−0.3 to 0 eV": 0.26, "0 to 0.3 eV": 0.24, "0 to 1.5 eV": 0.33}, "shares_at_the_fermi_level_percent": {"Ta 5d": 31, "Hf 5d": 29, "Sc 3d": 18, "N 2p": 18, "the rest": 3}, "states_at_the_fermi_level_per_eV_per_atom_of_its_element": {"Sc 3d": 0.28, "Hf 5d": 0.29, "Ta 5d": 0.94, "N 2p": 0.09}}, "structure": {"cell": {"a": 5.496, "b": 9.533, "c": 5.481, "beta": 109.61}, "sites": [["Sc", "4g", 0, 0.1662, 0], ["Hf", "2c", 0, 0, 0.5], ["Hf", "4h", 0, 0.3317, 0.5], ["Ta", "2b", 0, 0.5, 0], ["N", "4i", 0.2508, 0, 0.2552], ["N", "8j", 0.2498, 0.3332, 0.2488]], "relaxed_in": "r²SCAN", "starting_structure": "a calculated one from the Alexandria database"}, "ground_state": {"method": "r²SCAN", "program": "our DFT code", "energy_above_hull_meV_per_atom": 59, "magnetic_order": "none"}, "notes_on_the_results": {"notes": ["Within 1.5 eV of the Fermi level the density of states, per eV and atom and averaged over about 0.1 eV, is highest (0.42) at the upper end of that range. Within 1.5 eV of the Fermi level it is lowest (0.13) at the lower end of that range."]}, "run_times": {"this_property": ["Our DFT code, r²SCAN single point with density of states (12 atoms, 448 k-points, 2,925-point k-mesh for the density of states): 61 s on 16 vCPUs (AMD EPYC)."]}}